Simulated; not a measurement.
{"film": "amorphous As₂Se₃", "gas": "NH₃", "bond": "As–Se", "reaction": "As–Se + NH₃ → As–NH₂ + H–Se", "method": "Plane-wave PAW DFT in VASP 6.6.1, at Γ, in fixed periodic cells with one molecule and no spin. The learned potential PET-MAD, with D3(BJ), proposed paths from each bond's roomiest sides, chose the bonds that DFT repeats, and chose the optimiser's steps. r²SCAN+rVV10 converged every minimum and saddle on its own forces at 400 eV, and relaxed down both sides of each saddle. Vibrations, and the energies that an outcome or a doubt quotes, are also at those settings. The other energies are single points at those structures, at 600 eV and with harder PAW datasets for most non-metals, in r²SCAN+rVV10, r²SCAN, rev-vdW-DF2 and PBE0-D3(BJ), of which the last three may prefer other structures. The top and the products were also tried as a triplet and with opposed spins, in r²SCAN+rVV10.", "cells": "The film is modelled by 6 periodic cells, with no surface, which were chosen from 10 for a low energy and a wide gap. First a learned NEP potential quenched them from the melt at a median of about 0.5 K/ps under 0.3 GPa, and the learned PET-MAD-S 1.6 annealed those. r²SCAN, in an earlier build of our DFT code, then aged each by keeping whichever of over 100 local disturbances lowered it, and r²SCAN+rVV10 relaxed it to zero stress. This record uses 3 of them, with their atoms relaxed again in VASP.", "atoms_in_a_cell": {"As": 42, "Se": 63}, "check_against_measurements": "These reactions missed our check against the literature, which is thin, and covers only H₂O and H₂ at Si–O, Ge–O, Si–Si and Si–N. With zero-point energies, r²SCAN+rVV10's lowest energies of reaction were 0.5 to 1.6 eV under four measured enthalpies, in silica, a sodium silicate and amorphous silicon, with one sign right. That mean error of 1.1 eV, or 530% of their size, misses both our first mark of 35% and the looser 0.3 eV that replaced it. Looking afterwards, we found each measured value between our lowest and typical ones, so these quickly made cells' most strained bonds are probably weaker than those that such measurements see. Only two of three measured orders were right, as H₂ came out harder to free from silicon than from its nitride. Two barriers met their mark of 25% on average, which says little: H₂'s release from silicon was 36% too high, and SiO₂'s typical barrier for H₂O matched a value that a model only extrapolates from the growth of cracks.", "known_errors": "In 14 such reactions of small molecules, all four functionals put the top too low against CCSD(T), by 0.16 to 0.23 eV on average (12 to 18%). So their agreement doesn't bound the error, and a rate may be 10³ to 10⁴ times too high at 25 °C, though tunnelling would raise the true one. Their energies of reaction were 0.03 to 0.05 eV off (4 to 8%). At 26 bonds in films, none of them a sulphide or selenide, our second DFT code agreed in r²SCAN+rVV10 to about 0.01 eV (1 to 2%). So did a 2×2×2 mesh, but for In₂O₃ and silicon's Si–Si, where it was 0.05 to 0.08 eV higher (3 to 13%). The search can miss the molecule's lowest pose near a bond, which leaves a barrier too low. The rest is by the learned potential. In a cell twice as wide, tops moved by 0.05 eV on average (3%) and products by 0.08 eV (13%), mostly down. The choice of random bonds leaves a typical value unsure by about 0.2 eV (11% of a top, and 27% of an energy of reaction), and a lowest value depends on these cells' few most strained bonds. In eight cases of silicon's compounds with no metal, a search with twice the effort moved no lowest or median top or energy of reaction by over 0.07 eV (7% of their mean size).", "definitions": "The molecule H–Y splits across one of the film's bonds M–X, to give M–Y and X–H. Here M is As, X is Se, and Y is the molecule's N. Energies over the free gas include the strain of making room in a cell of fixed volume, which a surface would spare, and which can outweigh the bonds' own energies in a dense film or for a large molecule. The molecule reacts alone, inside the film. A second molecule, a surface, a charge or a radical can lower the barrier greatly. Other reactions, as where H goes to an atom that isn't bonded to M, weren't searched, and may be easier or end lower. These products too may lie lower once they have moved further apart. The top is the path's highest saddle, and the barrier counts from the lowest minimum found before it, which is usually the intact molecule near the bond or bound to M. Its way through the film to that minimum isn't included, and may be the slower step. The potential also proposed other forms of the molecule and of the products near the path's two ends, and the ways between those and the path weren't followed. The energy of reaction is that of the products' lowest form found. Where the film relaxed lower once the gas was taken away, energies count from that. Rates are for one bond, by harmonic transition-state theory, with no tunnelling or back reaction. Only the molecule, M, X and X's own H vibrate, none more softly than 60 cm⁻¹. A prefactor goes with the barrier as given, and so holds the zero-point term. The rate at 1 bar is the rate once there times the chance that a molecule is there, in equilibrium with an ideal gas, and free energies have each gas at 1 bar. The film needn't last at these temperatures.", "search": "The cells have 362 such bonds. The potential searched 24 at random, and 24 more whose tops or products were their cell's lowest in a quicker look at the rest. At the random ones it found a saddle at 18, other bonds reacting too or instead at 4 and products that didn't last at 2. Those counts aren't DFT's.", "summary_eV": {"the lowest top over the free gas": {"r²SCAN+rVV10": 0.69, "r²SCAN": 0.94, "rev-vdW-DF2": 0.82, "PBE0-D3(BJ)": 0.61}, "the barrier at the bond with the lowest top": {"r²SCAN+rVV10": 1.08, "r²SCAN": 1.08, "rev-vdW-DF2": 1.2, "PBE0-D3(BJ)": 1.04}, "the lowest energy of reaction": {"r²SCAN+rVV10": 0.4, "r²SCAN": 0.66, "rev-vdW-DF2": 0.47, "PBE0-D3(BJ)": 0.29}, "a typical top over the free gas": {"r²SCAN+rVV10": 1.37, "r²SCAN": 1.62, "rev-vdW-DF2": 1.34, "PBE0-D3(BJ)": 1.35, "note": "It's over 3 bonds. M and X stay bonded at 1 of them. A doubt at one of them: The path's stretches weren't all joined by saddles' own descents, so it may have a further hump. The path's own end is only 0.01 eV under its top, so the way on to the products' lowest form may pass higher."}, "a typical barrier": {"r²SCAN+rVV10": 1.42, "r²SCAN": 1.42, "rev-vdW-DF2": 1.36, "PBE0-D3(BJ)": 1.49, "note": "It's over 3 bonds. M and X stay bonded at 1 of them. A doubt at one of them: The path's stretches weren't all joined by saddles' own descents, so it may have a further hump. The path's own end is only 0.01 eV under its top, so the way on to the products' lowest form may pass higher."}, "a typical energy of reaction": {"r²SCAN+rVV10": 1.17, "r²SCAN": 1.42, "rev-vdW-DF2": 1.16, "PBE0-D3(BJ)": 1.12, "note": "It's over 3 bonds. M and X stay bonded at 1 of them."}}, "methods_agree_on": {"the sign of the lowest energy of reaction": true, "the sign of a typical energy of reaction": true, "the order of the bonds' tops": false, "the order of their energies of reaction": false}, "bonds": [{"cell": 1, "atoms_M_and_X": [24, 61], "chosen_for": "being typical", "outcome": "The path has one saddle. The barrier counts from another minimum of the molecule's, which lies 0.46 eV under the path's start. The products' lowest form is 0.07 eV under the path's own end.", "over_the_free_gas_and_the_bare_film_eV": {"before the top": {"r²SCAN+rVV10": 0.27, "r²SCAN": 0.52, "rev-vdW-DF2": 0.28, "PBE0-D3(BJ)": 0.14}, "top": {"r²SCAN+rVV10": 1.43, "r²SCAN": 1.68, "rev-vdW-DF2": 1.49, "PBE0-D3(BJ)": 1.29}, "products": {"r²SCAN+rVV10": 1.25, "r²SCAN": 1.5, "rev-vdW-DF2": 1.33, "PBE0-D3(BJ)": 1.09}}, "barrier_eV": {"r²SCAN+rVV10": 1.16, "r²SCAN": 1.16, "rev-vdW-DF2": 1.2, "PBE0-D3(BJ)": 1.15}, "r²SCAN+rVV10": {"zero-point_energies_to_add_eV": {"before the top": 0.09, "top": -0.05, "products": -0.02}, "top's_imaginary_wavenumber_with_the_rest_of_the_film_held_per_cm": 342, "bare_film": {"M's_neighbours_Å": "Se 2.40, Se 2.42, Se 2.44", "X's_neighbours_Å": "As 2.42, As 2.43", "angles_at_X_from_M_degrees": [100], "distances_Å": {"M–X": 2.42}, "Bader_charges": {"M": 0.51, "X": -0.33}, "gap_at_Γ_eV": {"r²SCAN+rVV10": 1.53, "PBE0-D3(BJ)": 2.72}}, "before the top": {"distances_Å": {"M–X": 2.42, "M–Y": 4.55, "Y–H": 1.02, "X–H": 4.14}, "Bader_charges": {"M": 0.51, "X": -0.34, "Y": -1.22, "H": 0.44}, "Y's_neighbours_Å": "H 1.02, H 1.02, H 1.02", "gap_at_Γ_eV": {"r²SCAN+rVV10": 1.53, "PBE0-D3(BJ)": 2.7}}, "top": {"distances_Å": {"M–X": 3.65, "M–Y": 1.9, "Y–H": 1.59, "X–H": 1.58}, "Bader_charges": {"M": 0.83, "X": -0.28, "Y": -1.27, "H": 0.18}, "gap_at_Γ_eV": {"r²SCAN+rVV10": 1.38, "PBE0-D3(BJ)": 2.54}}, "products": {"distances_Å": {"M–X": 3.42, "M–Y": 1.86, "Y–H": 4.39, "X–H": 1.5}, "Bader_charges": {"M": 0.87, "X": -0.15, "Y": -1.29, "H": 0.0}, "Y's_neighbours_Å": "H 1.02, H 1.02, As 1.86", "gap_at_Γ_eV": {"r²SCAN+rVV10": 1.33, "PBE0-D3(BJ)": 2.51}}, "atoms_about_M_at_the_top_Å": "As(M) 0.00 0.00 0.00; N(Y) -1.33 0.11 1.36; Se -0.98 -1.96 -1.02; Se -1.04 1.94 -1.09; H -1.95 -0.71 1.34; H -1.92 0.94 1.25; H(H) -0.37 0.60 2.52; Se(X) 0.59 1.64 3.21; As -1.19 3.17 2.78; Se -2.65 0.16 4.37", "rates": {"25 °C": {"log10_prefactor_per_s": 14.7, "log10_rate_once_there_per_s": -4.9, "log10_rate_at_1_bar_per_s": -18.2, "its_range_over_the_methods": [-22.4, -15.8], "free_energy_of_reaction_eV": 1.66}, "400 °C": {"log10_prefactor_per_s": 13.2, "log10_rate_once_there_per_s": 4.6, "log10_rate_at_1_bar_per_s": -5.4, "its_range_over_the_methods": [-7.2, -4.3], "free_energy_of_reaction_eV": 2.23}, "900 °C": {"log10_prefactor_per_s": 12.8, "log10_rate_once_there_per_s": 7.8, "log10_rate_at_1_bar_per_s": -0.8, "its_range_over_the_methods": [-1.9, -0.2], "free_energy_of_reaction_eV": 2.92}}}}, {"cell": 1, "atoms_M_and_X": [34, 90], "chosen_for": "a low top and low products", "outcome": "The path has one saddle. The barrier counts from another minimum of the molecule's, which lies 0.19 eV under the path's start.", "over_the_free_gas_and_the_bare_film_eV": {"before the top": {"r²SCAN+rVV10": -0.26, "r²SCAN": 0.0, "rev-vdW-DF2": -0.24, "PBE0-D3(BJ)": -0.31}, "top": {"r²SCAN+rVV10": 0.76, "r²SCAN": 1.01, "rev-vdW-DF2": 0.81, "PBE0-D3(BJ)": 0.68}, "products": {"r²SCAN+rVV10": 0.4, "r²SCAN": 0.66, "rev-vdW-DF2": 0.47, "PBE0-D3(BJ)": 0.29}}, "barrier_eV": {"r²SCAN+rVV10": 1.02, "r²SCAN": 1.01, "rev-vdW-DF2": 1.04, "PBE0-D3(BJ)": 1.0}, "r²SCAN+rVV10": {"zero-point_energies_to_add_eV": {"before the top": 0.08, "top": -0.07, "products": -0.03}, "top's_imaginary_wavenumber_with_the_rest_of_the_film_held_per_cm": 463, "bare_film": {"M's_neighbours_Å": "Se 2.42, Se 2.43, Se 2.43", "X's_neighbours_Å": "As 2.43, As 2.46", "angles_at_X_from_M_degrees": [91], "distances_Å": {"M–X": 2.43}, "Bader_charges": {"M": 0.51, "X": -0.35}, "gap_at_Γ_eV": {"r²SCAN+rVV10": 1.53, "PBE0-D3(BJ)": 2.72}}, "before the top": {"distances_Å": {"M–X": 2.44, "M–Y": 3.85, "Y–H": 1.02, "X–H": 3.15}, "Bader_charges": {"M": 0.5, "X": -0.38, "Y": -1.23, "H": 0.44}, "Y's_neighbours_Å": "H 1.02, H 1.02, H 1.02", "gap_at_Γ_eV": {"r²SCAN+rVV10": 1.49, "PBE0-D3(BJ)": 2.7}}, "top": {"distances_Å": {"M–X": 3.22, "M–Y": 1.92, "Y–H": 1.55, "X–H": 1.61}, "Bader_charges": {"M": 0.84, "X": -0.35, "Y": -1.29, "H": 0.21}, "gap_at_Γ_eV": {"r²SCAN+rVV10": 1.48, "PBE0-D3(BJ)": 2.68}}, "products": {"distances_Å": {"M–X": 3.62, "M–Y": 1.86, "Y–H": 4.23, "X–H": 1.48}, "Bader_charges": {"M": 0.87, "X": -0.09, "Y": -1.32, "H": -0.06}, "Y's_neighbours_Å": "H 1.02, H 1.02, As 1.86", "gap_at_Γ_eV": {"r²SCAN+rVV10": 1.4, "PBE0-D3(BJ)": 2.62}}, "atoms_about_M_at_the_top_Å": "As(M) 0.00 0.00 0.00; N(Y) -0.29 0.87 1.68; Se 0.73 -2.16 0.80; Se -2.24 -0.96 -0.28; H -0.74 1.77 1.52; H(H) 1.24 1.04 1.89; H -0.87 0.31 2.32; Se(X) 2.77 0.76 1.47; As 2.50 -1.41 2.37", "rates": {"25 °C": {"log10_prefactor_per_s": 14.8, "log10_rate_once_there_per_s": -2.5, "log10_rate_at_1_bar_per_s": -6.6, "its_range_over_the_methods": [-10.9, -5.3], "free_energy_of_reaction_eV": 0.79}, "400 °C": {"log10_prefactor_per_s": 13.3, "log10_rate_once_there_per_s": 5.6, "log10_rate_at_1_bar_per_s": -0.3, "its_range_over_the_methods": [-2.2, 0.3], "free_energy_of_reaction_eV": 1.34}, "900 °C": {"log10_prefactor_per_s": 12.8, "log10_rate_once_there_per_s": 8.5, "log10_rate_at_1_bar_per_s": 2.1, "its_range_over_the_methods": [1.1, 2.5], "free_energy_of_reaction_eV": 2.01}}}}, {"cell": 1, "atoms_M_and_X": [39, 90], "chosen_for": "a low top", "outcome": "The path has one saddle. The barrier counts from another minimum of the molecule's, which lies 0.26 eV under the path's start. That minimum was found close by in another search, which may not be among these runs.", "over_the_free_gas_and_the_bare_film_eV": {"before the top": {"r²SCAN+rVV10": -0.39, "r²SCAN": -0.14, "rev-vdW-DF2": -0.38, "PBE0-D3(BJ)": -0.43}, "top": {"r²SCAN+rVV10": 0.69, "r²SCAN": 0.94, "rev-vdW-DF2": 0.82, "PBE0-D3(BJ)": 0.61}, "products": {"r²SCAN+rVV10": 0.42, "r²SCAN": 0.67, "rev-vdW-DF2": 0.56, "PBE0-D3(BJ)": 0.3}}, "barrier_eV": {"r²SCAN+rVV10": 1.08, "r²SCAN": 1.08, "rev-vdW-DF2": 1.2, "PBE0-D3(BJ)": 1.04}, "r²SCAN+rVV10": {"zero-point_energies_to_add_eV": {"before the top": 0.07, "top": -0.06, "products": -0.03}, "top's_imaginary_wavenumber_with_the_rest_of_the_film_held_per_cm": 309, "bare_film": {"M's_neighbours_Å": "Se 2.41, Se 2.46, Se 2.47", "X's_neighbours_Å": "As 2.43, As 2.46", "angles_at_X_from_M_degrees": [91], "distances_Å": {"M–X": 2.46}, "Bader_charges": {"M": 0.5, "X": -0.35}, "gap_at_Γ_eV": {"r²SCAN+rVV10": 1.53, "PBE0-D3(BJ)": 2.72}}, "before the top": {"distances_Å": {"M–X": 2.45, "M–Y": 5.08, "Y–H": 1.02, "X–H": 3.52}, "Bader_charges": {"M": 0.51, "X": -0.35, "Y": -1.22, "H": 0.42}, "Y's_neighbours_Å": "H 1.02, H 1.02, H 1.02", "gap_at_Γ_eV": {"r²SCAN+rVV10": 1.53, "PBE0-D3(BJ)": 2.71}}, "top": {"distances_Å": {"M–X": 3.45, "M–Y": 1.91, "Y–H": 1.63, "X–H": 1.58}, "Bader_charges": {"M": 0.83, "X": -0.35, "Y": -1.26, "H": 0.18}, "gap_at_Γ_eV": {"r²SCAN+rVV10": 1.39, "PBE0-D3(BJ)": 2.59}}, "products": {"distances_Å": {"M–X": 3.6, "M–Y": 1.87, "Y–H": 3.08, "X–H": 1.49}, "Bader_charges": {"M": 0.87, "X": -0.14, "Y": -1.3, "H": -0.04}, "Y's_neighbours_Å": "H 1.02, H 1.02, As 1.87", "gap_at_Γ_eV": {"r²SCAN+rVV10": 1.47, "PBE0-D3(BJ)": 2.68}}, "atoms_about_M_at_the_top_Å": "As(M) 0.00 0.00 0.00; N(Y) 0.52 1.65 -0.81; Se 1.93 -1.25 -0.73; H 1.26 2.07 -0.24; H 0.92 1.46 -1.74; Se -1.26 -0.82 -1.94; H(H) -0.91 2.41 -0.61; Se(X) -2.47 2.39 -0.37; As -2.41 1.28 -2.48", "rates": {"25 °C": {"log10_prefactor_per_s": 13.8, "log10_rate_once_there_per_s": -4.4, "log10_rate_at_1_bar_per_s": -5.5, "its_range_over_the_methods": [-9.8, -4.4], "free_energy_of_reaction_eV": 0.81}, "400 °C": {"log10_prefactor_per_s": 12.4, "log10_rate_once_there_per_s": 4.3, "log10_rate_at_1_bar_per_s": 0.3, "its_range_over_the_methods": [-1.6, 0.8], "free_energy_of_reaction_eV": 1.37}, "900 °C": {"log10_prefactor_per_s": 12.0, "log10_rate_once_there_per_s": 7.4, "log10_rate_at_1_bar_per_s": 2.5, "its_range_over_the_methods": [1.4, 2.8], "free_energy_of_reaction_eV": 2.04}}}}, {"cell": 2, "atoms_M_and_X": [5, 61], "chosen_for": "being typical", "outcome": "The path has one saddle. The barrier counts from another minimum of the molecule's, which lies 1.06 eV under the path's start. The molecule rests on another atom than M, and the barrier includes its move from there, where it may split more easily. The products' lowest form is 0.19 eV under the path's own end.", "over_the_free_gas_and_the_bare_film_eV": {"before the top": {"r²SCAN+rVV10": -0.44, "r²SCAN": -0.18, "rev-vdW-DF2": -0.4, "PBE0-D3(BJ)": -0.5}, "top": {"r²SCAN+rVV10": 1.42, "r²SCAN": 1.67, "rev-vdW-DF2": 1.39, "PBE0-D3(BJ)": 1.41}, "products": {"r²SCAN+rVV10": 1.22, "r²SCAN": 1.47, "rev-vdW-DF2": 1.16, "PBE0-D3(BJ)": 1.19}}, "barrier_eV": {"r²SCAN+rVV10": 1.87, "r²SCAN": 1.86, "rev-vdW-DF2": 1.79, "PBE0-D3(BJ)": 1.91}, "r²SCAN+rVV10": {"zero-point_energies_to_add_eV": {"before the top": 0.12, "top": -0.05, "products": -0.03}, "top's_imaginary_wavenumber_with_the_rest_of_the_film_held_per_cm": 115, "bare_film": {"M's_neighbours_Å": "Se 2.41, Se 2.41, Se 2.42", "X's_neighbours_Å": "As 2.41, As 2.41", "angles_at_X_from_M_degrees": [94], "distances_Å": {"M–X": 2.41}, "Bader_charges": {"M": 0.48, "X": -0.34}, "gap_at_Γ_eV": {"r²SCAN+rVV10": 1.42, "PBE0-D3(BJ)": 2.62}}, "before the top": {"distances_Å": {"M–X": 2.42, "M–Y": 4.96, "Y–H": 1.03, "X–H": 4.13}, "Bader_charges": {"M": 0.5, "X": -0.41, "Y": -1.25, "H": 0.47}, "Y's_neighbours_Å": "H 1.03, H 1.03, H 1.03, As 2.03", "other_bonds_changed": {"made": {"As–N(Y)": 1}}, "gap_at_Γ_eV": {"r²SCAN+rVV10": 1.32, "PBE0-D3(BJ)": 2.49}}, "top": {"distances_Å": {"M–X": 3.52, "M–Y": 1.87, "Y–H": 2.01, "X–H": 1.5}, "Bader_charges": {"M": 0.85, "X": -0.18, "Y": -1.28, "H": 0.05}, "gap_at_Γ_eV": {"r²SCAN+rVV10": 1.33, "PBE0-D3(BJ)": 2.53}}, "products": {"distances_Å": {"M–X": 2.99, "M–Y": 1.87, "Y–H": 3.16, "X–H": 1.48}, "Bader_charges": {"M": 0.84, "X": -0.12, "Y": -1.27, "H": -0.04}, "Y's_neighbours_Å": "H 1.02, H 1.03, As 1.87", "gap_at_Γ_eV": {"r²SCAN+rVV10": 1.39, "PBE0-D3(BJ)": 2.59}}, "atoms_about_M_at_the_top_Å": "As(M) 0.00 0.00 0.00; N(Y) -0.54 -0.13 1.78; Se -1.06 -1.87 -1.11; Se -1.39 1.92 -0.51; H -0.60 -1.09 2.12; H -1.41 0.36 2.00; H(H) 1.35 0.21 2.41; Se(X) 2.77 -0.18 2.16; As 2.75 -1.87 3.84", "rates": {"25 °C": {"log10_prefactor_per_s": 15.9, "log10_rate_once_there_per_s": -15.6, "log10_rate_at_1_bar_per_s": -17.8, "its_range_over_the_methods": [-22.0, -17.1], "free_energy_of_reaction_eV": 1.63}, "400 °C": {"log10_prefactor_per_s": 14.6, "log10_rate_once_there_per_s": 0.6, "log10_rate_at_1_bar_per_s": -4.8, "its_range_over_the_methods": [-6.7, -4.6], "free_energy_of_reaction_eV": 2.18}, "900 °C": {"log10_prefactor_per_s": 14.3, "log10_rate_once_there_per_s": 6.3, "log10_rate_at_1_bar_per_s": -0.2, "its_range_over_the_methods": [-1.3, 0.0], "free_energy_of_reaction_eV": 2.87}}}, "doubts": ["Some of these results are doubtful; see the notes after them."], "notes_on_the_results": {"doubts": ["The path's stretches weren't all joined by saddles' own descents, so it may have a further hump.", "The path's own end is only 0.01 eV under its top, so the way on to the products' lowest form may pass higher."]}}, {"cell": 2, "atoms_M_and_X": [19, 105], "chosen_for": "being typical", "outcome": "The path has one saddle. M and X stay bonded in the products.", "over_the_free_gas_and_the_bare_film_eV": {"before the top": {"r²SCAN+rVV10": 0.0, "r²SCAN": 0.27, "rev-vdW-DF2": 0.05, "PBE0-D3(BJ)": -0.08}, "top": {"r²SCAN+rVV10": 1.24, "r²SCAN": 1.52, "rev-vdW-DF2": 1.15, "PBE0-D3(BJ)": 1.34}, "products": {"r²SCAN+rVV10": 1.02, "r²SCAN": 1.28, "rev-vdW-DF2": 0.99, "PBE0-D3(BJ)": 1.08}}, "barrier_eV": {"r²SCAN+rVV10": 1.25, "r²SCAN": 1.25, "rev-vdW-DF2": 1.1, "PBE0-D3(BJ)": 1.42}, "r²SCAN+rVV10": {"zero-point_energies_to_add_eV": {"before the top": 0.11, "top": -0.07, "products": -0.04}, "top's_imaginary_wavenumber_with_the_rest_of_the_film_held_per_cm": 450, "bare_film": {"M's_neighbours_Å": "Se 2.40, Se 2.44, Se 2.50", "X's_neighbours_Å": "As 2.41, As 2.50", "angles_at_X_from_M_degrees": [88], "distances_Å": {"M–X": 2.5}, "Bader_charges": {"M": 0.56, "X": -0.36}, "gap_at_Γ_eV": {"r²SCAN+rVV10": 1.42, "PBE0-D3(BJ)": 2.62}}, "before the top": {"distances_Å": {"M–X": 2.4, "M–Y": 2.05, "Y–H": 1.03, "X–H": 3.3}, "Bader_charges": {"M": 0.83, "X": -0.4, "Y": -1.26, "H": 0.49}, "Y's_neighbours_Å": "H 1.02, H 1.03, H 1.03, As 2.05", "gap_at_Γ_eV": {"r²SCAN+rVV10": 1.41, "PBE0-D3(BJ)": 2.6}}, "top": {"distances_Å": {"M–X": 3.1, "M–Y": 1.89, "Y–H": 1.59, "X–H": 1.6}, "Bader_charges": {"M": 0.93, "X": -0.34, "Y": -1.28, "H": 0.19}, "gap_at_Γ_eV": {"r²SCAN+rVV10": 1.36, "PBE0-D3(BJ)": 2.55}}, "products": {"distances_Å": {"M–X": 2.89, "M–Y": 1.84, "Y–H": 2.89, "X–H": 1.5}, "Bader_charges": {"M": 0.97, "X": -0.14, "Y": -1.32, "H": -0.02}, "Y's_neighbours_Å": "H 1.02, H 1.02, As 1.84", "gap_at_Γ_eV": {"r²SCAN+rVV10": 1.4, "PBE0-D3(BJ)": 2.59}}, "atoms_about_M_at_the_top_Å": "As(M) 0.00 0.00 0.00; N(Y) 1.51 0.82 -0.79; H(H) 0.67 0.83 -2.14; H 2.34 0.23 -0.84; H 1.71 1.77 -0.46; Se -0.81 2.34 0.56; Se 0.98 -0.83 2.22; Se 1.29 -2.22 -1.24; Se(X) -0.63 0.45 -3.00; As 0.12 -1.84 -3.26; As 2.58 2.16 -3.58", "rates": {"25 °C": {"log10_prefactor_per_s": 15.0, "log10_rate_once_there_per_s": -6.1, "log10_rate_at_1_bar_per_s": -14.8, "its_range_over_the_methods": [-19.4, -13.2], "free_energy_of_reaction_eV": 1.42}, "400 °C": {"log10_prefactor_per_s": 13.4, "log10_rate_once_there_per_s": 4.1, "log10_rate_at_1_bar_per_s": -3.9, "its_range_over_the_methods": [-5.9, -3.2], "free_energy_of_reaction_eV": 1.99}, "900 °C": {"log10_prefactor_per_s": 12.9, "log10_rate_once_there_per_s": 7.6, "log10_rate_at_1_bar_per_s": 0.1, "its_range_over_the_methods": [-1.1, 0.5], "free_energy_of_reaction_eV": 2.68}}}}], "run_times": ["r²SCAN+rVV10 relaxation of the film alone, in VASP, 3 runs (105 atoms): 635 to 1,523 s each on 16 vCPUs (AMD EPYC, Intel Xeon).", "a search for the reaction's paths with the learned potential PET-MAD and D3(BJ), 3 runs (109 atoms): 3,723 to 4,822 s each on 8 vCPUs (AMD EPYC).", "r²SCAN+rVV10 search for the saddle and its two sides, in VASP, with the learned potential PET-MAD choosing the steps, 5 runs (109 atoms): 2,721 to 6,723 s each on 16 vCPUs (AMD EPYC, Intel Xeon).", "r²SCAN+rVV10 relaxation of the products, in VASP, with the learned potential PET-MAD choosing the steps, 5 runs (109 atoms): 678 to 1,764 s each on 16 vCPUs (AMD EPYC, Intel Xeon).", "single points in r²SCAN+rVV10, then rev-vdW-DF2, then r²SCAN, then PBE0-D3(BJ), in VASP, 18 runs (4 to 109 atoms): 165 to 10,421 s each on 16 vCPUs (AMD EPYC, Intel Xeon).", "r²SCAN+rVV10 vibrations of the reacting atoms, by finite differences, in VASP, 20 runs (105 to 109 atoms): 1,385 to 5,858 s each on 16 vCPUs (AMD EPYC, Intel Xeon).", "r²SCAN+rVV10 single points with no spin, opposed spins and as a triplet, in VASP, 10 runs (109 atoms): 1,020 to 1,983 s each on 16 vCPUs (AMD EPYC, Intel Xeon).", "r²SCAN+rVV10 relaxation of the film once the gas is taken out, in VASP, with the learned potential PET-MAD choosing the steps, 5 runs (105 atoms): 1,060 to 1,825 s each on 16 vCPUs (AMD EPYC, Intel Xeon).", "r²SCAN+rVV10 relaxation and vibrations of the free gas, in VASP (4 atoms): 650 s on 16 vCPUs (Intel Xeon)."]}